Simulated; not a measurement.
{"reaction": "BF2Cl → BFCl + F", "what": "Loss of F from chlorodifluoroborane as a radical, in the gas", "about": "Each species is calculated as one uncharged molecule in vacuum, in its lowest form found, whatever its form in a real solid, liquid or vapour. Molecules are chosen to fill series, and some have never been made.", "series": ["Loss of F from MF2Cl as a radical, in the gas", "Loss of X from BClX2 as a radical, in the gas", "Loss of F from BF2Z as a radical, in the gas", "Loss of F from BFₙCl₃₋ₙ as a radical, in the gas"], "method": {"program": "The DFT code, in Gaussian basis sets, with all electrons and scalar relativity (X2C).", "structures": "Shapes, conformers and spins were searched with the learned potential OrbMol-v2. The lowest few of each spin were then relaxed in PBE0-D3(BJ), which also gave the harmonic vibrations. That used x2c-TZVPPall on C and H, and the energies' basis on other atoms.", "energies": "Single points on those structures, each with a search for lower electronic states, in x2c-TZVPPall (quadruple zeta from K on) with added diffuse functions, and with no counterpoise correction. Open shells are unrestricted, and so is a singlet where that lowers it. Each species has the spin that is lowest in ωB97M-V, which is the main method. ωB97M(2) is a double hybrid.", "CCSD(T)": "On restricted Hartree–Fock orbitals, in x2c-TZVPPall, plus MP2's change on going to x2c-QZVPPall with added diffuse functions. Hf to Hg instead have cc-pwCVTZ-PP and cc-pwCVQZ-PP, with core potentials. The valence is correlated, with any shells just under it, and the rest is frozen. It isn't extrapolated to a complete basis.", "thermal_terms": "An ideal gas at 1 bar, of rigid rotors with PBE0-D3(BJ)'s unscaled harmonic vibrations. The entropy of modes under about 100 cm⁻¹ is damped by Grimme's formula. Only one conformer counts, so entropies and free energies of floppy molecules are rough. All the methods share these terms, and the spin–orbit shift.", "charges_and_bond_orders": "Intrinsic charges and spin populations come from the DFT code's own form of intrinsic atomic orbitals, and bond orders are Wiberg–Mayer indices in similar orbitals.", "spin_orbit_coupling": "Only degenerate radicals' first-order lowering is counted, from their PBE0 orbitals, or for a free atom from the DFT code's built-in PBE atom."}, "check_against_measurements": "This reaction counts as unchecked, as the check had too few cases like it. On 36 measured main-group bond enthalpies (nearly all to H, halogens or alkyls, and none of them to Ga or In), ωB97M-V is off by a mean of 10 kJ/mol (3.1%), and passes the marks that were set beforehand.", "check_of_the_search": "Of 139 random reactions that were searched again, with 2.5 times the effort and other random starts, 0 of 263 species and 2 of 32 saddles came out over 4 kJ/mol lower. The largest fall in a barrier was 41 kJ/mol (13%). The reaction enthalpies moved by a mean of 0.1 kJ/mol (0.04%). That leaves out 1 whose repeat hadn't ended.", "products_less_reactants": {"enthalpy_at_298_K_kJ_per_mol": {"ωB97M-V": 706.6, "PBE0-D3(BJ)": 683.4, "r²SCAN-D4": 684.6, "ωB97M(2)": 700.1, "CCSD(T)": 700.9}, "agreement": "The 5 values agree on its sign. They span 23 kJ/mol, or 3% of ωB97M-V's.", "its_parts_kJ_per_mol": {"ωB97M-V electronic energy": 716.5, "spin–orbit shift": -1.7, "PBE0-D3(BJ) zero-point energy": -13.3, "heating to 298 K": 5.1}, "PBE0-D3(BJ)_entropy_at_298_K_J_per_mol_K": 147, "ωB97M-V_Gibbs_energy_at_1_bar_kJ_per_mol": {"298 K": 663, "500 K": 632, "700 K": 602}, "D3(BJ)_dispersion's_part_of_PBE0's_value_kJ_per_mol": 1.1}, "the_broken_bond_in_PBE0-D3(BJ)": {"ligand": "F", "distances_Å": {"B–F": 1.311}, "bond_order": 0.98, "relaxed_force_constant_N_per_m": 709, "ligand's_intrinsic_charge_e": -0.34, "ligand's_Bader_charge_e": -0.83, "electronic_energy_to_part_the_unrelaxed_fragments_kJ_per_mol": 693, "their_relaxation_afterwards_kJ_per_mol": {"the rest": -1, "the ligand": 0}}, "ceilings_on_the_rate": {"method": "A rough ceiling, as no path was searched: the equilibrium constant, times the rate at which the two products would rejoin if every collision of hard spheres 5 Å across did so, and at most kT/h. A barrier to rejoining, a change of spin or the need to line up makes the real rate lower, perhaps by powers of ten. It's the forward rate alone, in the high-pressure limit, so a small molecule at a reactor's pressure can be far slower, and a surface far faster. The rates aren't checked against measurements, and an error of 10 kJ/mol changes one 8-fold at 300 °C. The methods share their entropies, whose error can be tenfold too, and isn't in the spread.", "200 °C": {"log10_of_the_rate_per_s": {"ωB97M-V": -60.3, "PBE0-D3(BJ)": -57.7, "r²SCAN-D4": -57.8, "ωB97M(2)": -59.5, "CCSD(T)": -59.6}, "spread_across_methods_in_powers_of_ten": 2.6, "in_ωB97M-V": {"set_by": "the products' parting", "ΔH_kJ_per_mol": 708, "log10_of_the_prefactor_of_exp(−ΔH/RT)_per_s": 17.9}}, "300 °C": {"log10_of_the_rate_per_s": {"ωB97M-V": -46.7, "PBE0-D3(BJ)": -44.6, "r²SCAN-D4": -44.7, "ωB97M(2)": -46.1, "CCSD(T)": -46.1}, "spread_across_methods_in_powers_of_ten": 2.1, "in_ωB97M-V": {"set_by": "the products' parting", "ΔH_kJ_per_mol": 708, "log10_of_the_prefactor_of_exp(−ΔH/RT)_per_s": 17.9}}, "400 °C": {"log10_of_the_rate_per_s": {"ωB97M-V": -37.1, "PBE0-D3(BJ)": -35.3, "r²SCAN-D4": -35.4, "ωB97M(2)": -36.6, "CCSD(T)": -36.7}, "spread_across_methods_in_powers_of_ten": 1.8, "in_ωB97M-V": {"set_by": "the products' parting", "ΔH_kJ_per_mol": 709, "log10_of_the_prefactor_of_exp(−ΔH/RT)_per_s": 17.9}}}, "species": [{"species": "BF2Cl", "name": "chlorodifluoroborane", "formula": "BClF2", "spin": "singlet", "starts_relaxed": {"by the learned potential": 16, "by DFT, until clearly higher": 3}, "in_PBE0-D3(BJ)": {"bonds_to_the_centre": [{"ligand": "F", "count": 2, "distances_Å": {"B–F": 1.31}, "bond_order": 0.98, "relaxed_force_constant_N_per_m": 709, "ligand's_intrinsic_charge_e": -0.34}, {"ligand": "Cl", "count": 1, "distances_Å": {"B–Cl": 1.74}, "bond_order": 1.2, "relaxed_force_constant_N_per_m": 381, "ligand's_intrinsic_charge_e": -0.09}], "angles_degrees": {"Cl–B–F": [120], "F–B–F": [119]}, "centre's_charge_e": {"intrinsic": 0.78, "Bader": 2.36}, "dipole_moment_D": 0.27, "highest_filled_level_eV": -9.93, "orbital_gap_eV": 9.64, "zero_point_energy_kJ_per_mol": 28.5, "entropy_at_298_K_J_per_mol_K": 276, "strongest_harmonic_infrared_bands_[cm⁻¹,km/mol]": [[423, 7], [602, 46], [700, 36], [1257, 507], [1452, 329]], "atoms_Å": "B 0.000 0.000 0.000; F -1.248 -0.398 -0.038; F 0.661 -0.086 1.128; Cl 0.767 0.634 -1.427"}}, {"species": "BFCl", "name": "chlorofluoroboron", "formula": "BClF", "spin": "doublet", "⟨S²⟩_in_ωB97M-V": 0.752, "starts_relaxed": {"by the learned potential": 8, "by DFT, until clearly higher": 3}, "in_PBE0-D3(BJ)": {"bonds_to_the_centre": [{"ligand": "F", "count": 1, "distances_Å": {"B–F": 1.3}, "bond_order": 1.08, "relaxed_force_constant_N_per_m": 722, "ligand's_intrinsic_charge_e": -0.31}, {"ligand": "Cl", "count": 1, "distances_Å": {"B–Cl": 1.736}, "bond_order": 1.32, "relaxed_force_constant_N_per_m": 346, "ligand's_intrinsic_charge_e": -0.05}], "angles_degrees": {"Cl–B–F": [123]}, "centre's_charge_e": {"intrinsic": 0.36, "Bader": 1.56}, "centre's_intrinsic_spin_population": 0.88, "dipole_moment_D": 0.15, "highest_filled_level_eV": -6.84, "orbital_gap_eV": 4.67, "zero_point_energy_kJ_per_mol": 15.2, "entropy_at_298_K_J_per_mol_K": 264, "strongest_harmonic_infrared_bands_[cm⁻¹,km/mol]": [[384, 4], [809, 123], [1349, 341]], "atoms_Å": "B 0.000 0.000 0.000; F 0.574 0.322 -1.122; Cl 0.730 -1.070 1.157"}}, {"species": "F", "name": "fluorine atom", "formula": "F", "smiles": "[F]", "spin": "doublet", "⟨S²⟩_in_ωB97M-V": 0.752}], "run_times": ["search over shapes, conformers and spins, with the learned potential OrbMol-v2, 2 runs (3 to 4 atoms): 11 to 13 s each on 4 vCPUs (AMD EPYC).", "PBE0-D3(BJ) relaxations and vibrations, in the DFT code, 3 runs (1 to 4 atoms): 4 to 48 s each on 4 vCPUs (AMD EPYC).", "single points in four functionals, with PBE0's charges and bond orders, in the DFT code, 3 runs (1 to 4 atoms): 3 to 21 s each on 4 vCPUs (AMD EPYC).", "CCSD(T) in a triple-zeta basis, and MP2 in a quadruple-zeta one, in the DFT code, 3 runs (1 to 4 atoms): 4 to 15 s each on 4 vCPUs (AMD EPYC).", "PBE0-D3(BJ) single points of the two unrelaxed fragments, in the DFT code (3 atoms): 5 s on 4 vCPUs (AMD EPYC)."]}